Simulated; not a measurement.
{"formula": "Al2SiO5", "space_group": "Pnma", "property": "point defect", "of": {"defect": "Mg on Al's site", "site": ["Al", "4a", 0, 0, 0]}, "method": {"name": "r²SCAN supercell at one k-point, searched from several starting structures in PBEsol, corrected for its size, and set against HSE06's band edges", "program": "VASP 6.6.1, with our DFT code for the band edges and the permittivity, and pydefect 0.10.1 for the correction", "known_error": "Twenty-four acceptors' levels were 0.26 eV from measured ones on average, and mostly too deep, and localised holes were up to 0.8 eV too deep; formation energies were 0.5 eV off for Schottky and Frenkel pairs, nearly all in halides, and a like calculation of neutral oxygen vacancies was 0.8 eV off."}, "notes": ["The remaining notes are on the crystal's structure and ground state.", "The gap in r²SCAN is typically 20 to 30% too narrow, by our tests."], "caution": "Some of these results are doubtful; see the notes after them.", "structure": {"cell": {"a": 7.68, "b": 5.767, "c": 7.499}, "sites": [["Al", "4a", 0, 0, 0], ["Al", "4c", 0.1549, 0.25, 0.3575], ["Si", "4c", 0.3403, 0.25, 0.8464], ["O", "4c", 0.0017, 0.25, 0.5231], ["O", "4c", 0.0665, 0.25, 0.1431], ["O", "4c", 0.4091, 0.25, 0.6399], ["O", "8d", 0.2227, 0.0143, 0.8742]], "relaxed_in": "r²SCAN", "starting_structure": "a measured one from the Crystallography Open Database"}, "values": {"host_band_gap_eV": 7.07, "stable_charges": [0, -1], "further_charges_may_be_stable": true, "transition_levels": [{"charges": "0/-1", "above_valence_band_eV": 2.08, "below_conduction_band_eV": 4.99, "kind": "hole localised at the defect"}], "formation_energy_with_fermi_level_at_valence_band_top_eV": {"0": 1.45, "-1": 3.53}, "formation_energy_with_fermi_level_in_mid_gap_eV": -0.01, "growth_for_these_energies": {"favours_the_defect": "most", "chemical_potentials_from_elements_at_0_K_eV": {"Mg": -5.21, "Al": -6.62}, "in_equilibrium_with": ["O₂ gas at 1000 K and 1 bar", "solid Al₂O₃ from the Materials Project", "solid Mg₂Al₄Si₅O₁₈ from the Materials Project"]}, "unpaired_electrons": {"0": 1, "-1": 0}, "capture_of_a_carrier": {"charge_before": 0, "captures": "electron", "zero_phonon_line_eV": 4.99, "relaxation_energy_eV": 1.63, "mean_phonon_energy_meV": 68, "huang_rhys_factor": 23.9, "classical_barrier_to_nonradiative_capture_eV": 1.74, "emission_peak_if_radiative_eV": 3.37, "emission_width_at_300_K_eV": 0.84}}, "ground_state": {"method": "r²SCAN", "program": "our DFT code", "energy_above_hull_meV_per_atom": 0, "magnetic_order": "none"}, "notes_on_the_results": {"notes": ["Charges from +1 to −1 were calculated, in a supercell of 64 atoms whose images lie 9.5 Å apart. There, at one mean-value k-point, away from Γ, VASP relaxed ten defect structures with PBEsol, and then, with r²SCAN, the best at each charge that the defect held. A relaxation stops, often at its first step in the second functional, once it is predicted to gain under 4 meV more in the first or 8 meV in the second, and that gain is counted. One that runs out of steps may have up to 50 meV left. The size correction (after Kumagai and Oba) uses a static permittivity of 6.5 to 7.5 by axis. Of two sites it is on the one that is lowest at a charge of −1, by 0.35 eV in PBEsol. Its other charges were started only there, and on another site its levels may differ.", "Aligned by the mean electrostatic potential, HSE06's valence-band top lies 0.90 eV below r²SCAN's, and its conduction-band bottom 0.20 eV above r²SCAN's, whose gap is 5.97 eV with the supercell's settings. Unless it is said below, a deep level stays put while those edges move, so its depth changes by that edge's shift.", "At the level (0/−1) the hole is localised on a single O (one with 2 Al and 1 Mg neighbours). Its energy is taken from the orbital that it empties, in the distorted cell with that orbital filled, since r²SCAN would spread it out, and moves with the valence-band top from r²SCAN to HSE06. It isn't known whether the defect can turn positive, since no starting structure put a second hole into the first one's distortion.", "At a charge of −1, it has 6 O at 2.00 to 2.03 Å, where Al had 6 O at 1.87 to 1.95 Å. At a charge of 0 the defect has the localised hole. 86% of its orbital is on one O. The O's 2 bonds to Al, of 1.71 to 1.81 Å, lengthen by 0.16 Å, and its bond to Mg, of 2.00 Å, lengthens by 0.13 Å.", "At a charge of 0 the defect can capture an electron from the conduction-band bottom, which frees 4.99 eV. The atoms then move, by 2.2 amu^½ Å in mass-weighted distance, and give 1.63 eV to phonons, so the emission peaks at 3.37 eV. Of that relaxation, 0.49 eV is the correction for the cell's size, mostly for the ions' polarisation beyond it. The motion and its forces are only those within the cell. By the forces that set off that motion, the phonons' mean energy is 68 meV, and so the Huang–Rhys factor is 24. That makes the band 0.79 eV wide at half its height in the cold, and 0.84 eV at 300 K. The two states' parabolas cross 1.7 eV up, which is the classical barrier to capture without light. Any error in HSE06's gap passes into these energies. Stiff modes rule the phonons' mean energy, so the Huang–Rhys factor is a lower bound. In our tests in GaN, this method's emission peaks were 0.15 to 0.9 eV too low.", "These further numbers aren't settled. A state at a charge of +1 isn't counted, since this method can't put a further, loosely held hole on the same footing as the trapped first one. If it is counted, then by r²SCAN's own states, at +1, 0 and −1, without the trapped one, (+1/−1) lies 1.00 eV above the valence-band top.", "By this method a hole also traps itself in the perfect crystal, by 1.06 eV, so no more than the rest of its depth binds it to the defect.", "O₂ is taken as no richer than at 1000 K and 1 bar, and all else is at 0 K. With the Fermi level less than 3.54 eV below the conduction-band bottom its energy is below zero, so it would form until it had pushed the Fermi level back.", "Only the nearest neighbours are listed, so longer bonds may be left out. HSE06 often makes so wide a gap too narrow, by a few tenths of an eV or, in the widest, by over 2 eV, so levels may lie further from one edge or both than is given, and one just inside the true gap may be missed. The edges' error also passes into the formation energies of charged states, and of those with a shallow or localised carrier.", "Another form of this crystal is 5 meV per atom lower, so this one may be unstable to a distortion that this supercell can't hold."]}, "run_times": {"this_property": ["Our DFT code, r²SCAN single point (32 atoms, 36 k-points): 11 s on 4 vCPUs (AMD EPYC).", "Our DFT code, HSE06 single point with band energies (32 atoms, 16 k-points, bands at 2 k-points): 62 s on 16 vCPUs (AMD EPYC).", "Our DFT code, r²SCAN single point with band energies (32 atoms, 54 k-points, bands at 4 k-points): 15 s on 4 vCPUs (AMD EPYC).", "Our DFT code, r²SCAN DFPT Γ-point phonons, permittivity and Born charges with their ground state (32 atoms, 36 k-points, further k-points of its own for the field's response): 47 s on 16 vCPUs (AMD EPYC).", "pydefect, finite-size charge corrections, 16 runs: 1 to 2 s each on 4 vCPUs (Intel Xeon), summing to 30 s.", "Its runs, timed or not, include those on the perfect crystal, and any on an element, but not those behind its hull of competing phases."]}}